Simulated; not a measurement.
{"formula": "La2Pd5Au5", "space_group": "Pmmm", "property": "relaxed structure and formation energy", "method": {"name": "r²SCAN", "program": "our DFT code", "known_error": "On alloys and other crystals with few anions or none in our tests, it missed measured formation enthalpies by 0.05 eV per atom and volumes by 1.5% on average. Its competing phases and elements may have used any of our builds. Put on one zero, their energies agreed within 0.13 meV per atom in nine of ten, but about one magnetic run in fifty ended in another state."}, "notes": ["A learned potential took the relaxation's first steps, and DFT finished it. No distortion of lower symmetry was looked for, except any that an order of spins or orbitals brings, so the crystal may be unstable against one.", "The values with spin–orbit coupling rest on a further run, with no atom moved. All the others leave it out. In our tests on six compounds, our DFT code and VASP differed by 0.01 eV per atom on average in the coupling's effect on the formation energy.", "The hull is built from a list of measured and predicted phases of these elements, in the same method. Most of those were relaxed by a learned potential and then loosely by DFT, which in a few left the potential's cell as it was.", "In our tests the cohesive energies of 22 transition metals missed by 0.4 eV per atom on average, and a compound carries its elements' errors in proportion.", "The states at the Fermi level are averaged over about 0.1 eV.", "A label such as La1 counts that element's sites, in the structure's order.", "The formation energy is relative to double hcp La, fcc Pd (ferromagnetic in r²SCAN, unlike the real metal; the moments lower that metal by about 10 meV per Pd atom) and fcc Au.", "Our list of phases has no other structure of this formula, so none was compared."], "structure": {"cell": {"a": 4.562, "b": 5.466, "c": 9.45}, "sites": [["La", "1a", 0, 0, 0], ["La", "1g", 0, 0.5, 0.5], ["Pd", "1d", 0.5, 0, 0.5], ["Pd", "2q", 0, 0, 0.337], ["Pd", "2r", 0, 0.5, 0.166], ["Au", "1f", 0.5, 0.5, 0], ["Au", "4v", 0.5, 0.2494, 0.2531]], "relaxed_in": "r²SCAN", "before_relaxation": {"source": "a calculated one from the Open Quantum Materials Database", "space_group": "Pmmm", "cell": {"a": 4.614, "b": 5.489, "c": 9.508}, "sites": [["La", "1a", 0, 0, 0], ["La", "1g", 0, 0.5, 0.5], ["Pd", "1d", 0.5, 0, 0.5], ["Pd", "2q", 0, 0, 0.3373], ["Pd", "2r", 0, 0.5, 0.1652], ["Au", "1f", 0.5, 0.5, 0], ["Au", "4v", 0.5, 0.2496, 0.2534]]}}, "values": {"formation_energy_eV_per_atom": -0.656, "energy_above_hull_meV_per_atom": 25, "cohesive_energy_eV_per_atom": 4.45, "band_gap_eV": 0.0, "states_at_fermi_level_per_eV_per_atom": 0.3, "unenhanced_sommerfeld_coefficient_mJ_per_K2_per_mol_of_atoms": 0.7, "density_g_per_cm3": 12.65, "volume_Å3_per_atom": 19.63, "magnetic_order": "none", "formation_energy_with_spin_orbit_eV_per_atom": -0.67, "band_gap_with_spin_orbit_eV": 0.0, "states_at_fermi_level_with_spin_orbit_per_eV_per_atom": 0.3, "dimensions_of_bonding": 3, "is_polar": false, "nearest_neighbours_Å": {"Pd–Au": 2.7, "Au–Au": 2.73, "Pd–Pd": 2.75, "La–Pd": 3.14}, "neighbours": {"La1": "6 Pd (4 at 3.15 and 2 at 3.18 Å) and 12 Au (4 at 3.56 and 8 at 3.58 Å)", "La2": "10 Pd (4 at 3.14, 2 at 3.16 and 4 at 3.56 Å) and 8 Au at 3.54 Å", "Pd1": "4 Au at 2.70 Å, 4 Pd at 2.75 Å and 4 La at 3.56 Å [icosahedron]", "Pd2": "5 Pd (2 at 2.75, 1 at 3.08 and 2 at 3.18 Å), 4 Au at 2.77 Å and 3 La (2 at 3.14 and 1 at 3.18 Å)", "Pd3": "6 Au (2 at 2.77 and 4 at 2.79 Å), 3 Pd (1 at 3.14 and 2 at 3.18 Å) and 3 La (2 at 3.15 and 1 at 3.16 Å)", "Au1": "4 Au at 2.76 Å, 4 Pd at 2.77 Å and 4 La at 3.56 Å [icosahedron]", "Au2": "5 Pd (1 at 2.70, 2 at 2.77 and 2 at 2.79 Å), 3 Au (1 at 2.73, 1 at 2.74 and 1 at 2.76 Å) and 4 La (2 at 3.54 and 2 at 3.58 Å) [icosahedron]"}, "lowest_mixture_of_other_formulas": [{"formula": "LaPd2Au3", "space_group": "Imm2", "share_of_atoms": 0.667, "formation_energy_eV_per_atom": -0.694, "structure_is_by_analogy": true}, {"formula": "La2Pd7Au3", "space_group": "Pmm2", "share_of_atoms": 0.333, "formation_energy_eV_per_atom": -0.656, "structure_is_from": "our own calculations"}], "energy_above_that_mixture_meV_per_atom": 25}, "notes_on_the_results": {"notes": ["The relaxed crystal is itself among the listed phases, one from OQMD.", "No lower state came from starting with parallel spins."]}, "run_times": {"relaxation_and_ground_state": ["The learned potential PET-MAD, first guess at the structure, which DFT may not use (12 atoms): 13 s on 4 vCPUs (AMD EPYC).", "Our DFT code, r²SCAN single point, 4 runs (12 atoms): from 17 s (48 k-points, spin-polarised) to 32 s (144 k-points, spin-polarised, light settings) on 4 vCPUs (Intel Xeon), summing to 95 s.", "Our DFT code, r²SCAN single point (12 atoms, 392 k-points): 19 s on 16 vCPUs (Intel Xeon).", "Our DFT code, r²SCAN relaxation, 2 runs (12 atoms, 4 steps): 10 s (180 k-points) and 22 s (392 k-points) on 16 vCPUs.", "Our DFT code, r²SCAN single point with band energies (12 atoms, 180 k-points, bands at 192 k-points): 10 s on 16 vCPUs (AMD EPYC).", "Our DFT code, r²SCAN single point with density of states (12 atoms, 96 k-points, 768-point k-mesh for the density of states): 10 s on 16 vCPUs (AMD EPYC).", "Our DFT code, r²SCAN+SOC single point with density of states (12 atoms, 96 k-points, 768-point k-mesh for the density of states): 67 s on 16 vCPUs (Intel Xeon).", "Together these used 44 vCPU-minutes."]}}